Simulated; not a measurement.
{"formula": "Zn3(TeO3)2Cl2", "space_group": "C2/m", "property": "orbital make-up of the electronic states", "method": {"name": "r²SCAN+rVV10, with Löwdin's projections of the states", "program": "our DFT code", "known_error": "In our tests on 61 crystals, our DFT code and VASP agreed within 0.05 eV on a centre and 1 point on a share nine times in ten, but another choice of orbitals often changes a share by 10 to 60% of itself, and typically moves a centre by 0.1 eV, or by 0.3 for an early metal's d and 0.7 for a metal's p."}, "notes": ["Our DFT code projects the states on free atoms' orbitals, made orthogonal by Löwdin's method, and our own script averages over energy, so counts and shares are approximate.", "A shell's centre is the mean energy of the middle 80% of its filled states, over all its element's atoms, and its marks are the means around their 10% and 90% points. Its count includes its share of the bonds, so a formally empty shell has one too.", "What a shell has below the lowest energy that is counted, as in the 2s bands of N, O and F, is left out, so its count can be short.", "In our tests against measurement (in arXiv:1505.05245 and arXiv:2007.11150), r²SCAN put the d states of Zn and Cd 1.6 to 3.2 eV too high.", "Energies are from the valence-band top, and states are counted down to −12 eV, or −17 for Zn 3d and Te 5s. A shell may have gaps between its marks, so its centre is a mean and needn't be a level. Weight in a distant band can pull a mark far out, and the centre too.", "The shares of the highest filled and the lowest empty state are means over any states that are degenerate with them. Those within 0.3 eV can differ, since a flatter band nearby can outweigh that state.", "The rest of the states lies in shells that aren't named, such as most elements' outer s, or in no orbital, as between the atoms. Most metals' empty p shells aren't projected on, so their neighbours' counts and shares take in part of that weight.", "These states are calculated without spin–orbit coupling, which would split Te 5p.", "The remaining notes are on the crystal's structure and ground state.", "The gap in r²SCAN+rVV10 is typically 20 to 30% too narrow, by our tests."], "structure": {"cell": {"a": 9.338, "b": 6.47, "c": 7.762, "beta": 109.85}, "sites": [["Zn", "2a", 0, 0, 0], ["Zn", "4i", 0.4249, 0, 0.1499], ["Te", "4i", 0.1575, 0, 0.7232], ["Cl", "4i", 0.2764, 0, 0.3455], ["O", "4i", 0.3614, 0, 0.8679], ["O", "8j", 0.0835, 0.1933, 0.8552]], "relaxed_in": "r²SCAN+rVV10", "starting_structure": "a calculated one from the Open Quantum Materials Database"}, "values": {"filled_shells": {"Zn 3d": {"electrons_per_atom": 9.9, "centre_eV": -4.77, "lower_mark_eV": -5.9, "upper_mark_eV": -2.8}, "Te 5s": {"electrons_per_atom": 1.3, "centre_eV": -8.74, "lower_mark_eV": -10.5, "upper_mark_eV": -1.9}, "Te 5p": {"electrons_per_atom": 1.9, "centre_eV": -4.54, "lower_mark_eV": -6.5, "upper_mark_eV": -1.8}, "Cl 3p": {"electrons_per_atom": 5.7, "centre_eV": -1.83, "lower_mark_eV": -3.9, "upper_mark_eV": -0.9}, "O 2p": {"electrons_per_atom": 5.1, "centre_eV": -3.27, "lower_mark_eV": -6.7, "upper_mark_eV": -1.1}}, "shares_within_0.3_eV_of_the_valence_band_top_percent": {"O 2p": 57, "Cl 3p": 20, "Zn 3d": 19, "Te 5p": 1, "Te 5s": 1, "the rest": 2}, "shares_within_0.3_eV_of_the_conduction_band_bottom_percent": {"Te 5p": 60, "O 2p": 21, "Cl 3p": 2, "the rest": 17}, "shares_of_the_highest_filled_state_percent": {"O 2p": 59, "Zn 3d": 19, "Cl 3p": 17, "Te 5s": 2, "Te 5p": 1, "the rest": 2}, "shares_of_the_lowest_empty_state_percent": {"Te 5p": 62, "O 2p": 20, "Cl 3p": 1, "the rest": 18}}, "ground_state": {"method": "r²SCAN+rVV10", "program": "our DFT code", "energy_above_hull_meV_per_atom": 46, "magnetic_order": "none"}, "run_times": {"this_property": ["Our DFT code, r²SCAN+rVV10 single point with density of states (13 atoms, 100 k-points, 968-point k-mesh for the density of states): 45 s on 16 vCPUs (Intel Xeon)."]}}